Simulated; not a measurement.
{"formula": "Cs4Y3NpTe8", "space_group": "R-3m", "property": "effective masses", "method": {"name": "r²SCAN+rVV10 without spin–orbit coupling or phonons, as the bare bands' conductivity masses, averaged over each edge's carriers at 300 K", "program": "The DFT code and BoltzTraP2 26.3.1", "known_error": "We have no test on magnets or on f bands, whose masses depend strongly on the functional."}, "notes": ["A carrier's mass is the harmonic mean over directions.", "The distance to the next band is the least at one k-point, among the states within 0.1 eV of the edge.", "The masses are averaged over magnetic domains.", "A density-of-states mass is that of one band with both spins which would hold as many carriers.", "The moments are held in their order, which a real crystal may have lost at 300 K. Another order, even of nearly the same energy, can halve or double a heavy mass.", "The calculated cell is nearly 4 copies of a smaller one. That folds the bands, so the next band can be the same one, brought from another wavevector.", "In reality an actinide's 5f bands are much changed by spin–orbit coupling and by correlation, which are left out, so the figures for any edge that is made of them are only a rough guide.", "The remaining notes are on the crystal's structure and ground state.", "A partly filled 5f shell has several states in r²SCAN, and a calculation can end in one that is up to 0.1 eV per atom above the lowest, with another gap and another ranking of the magnetic orders.", "The ground state's moments on neptunium are the spins alone, without the orbital moments that spin–orbit coupling brings. The real moments on neptunium, and their order, may be quite different, or they may vanish.", "The ground state's two gaps alone don't show whether spin–orbit coupling has inverted the bands.", "With moments on an open 5f shell, the gap in r²SCAN+rVV10 was typically one to two thirds of HSE06's in our tests, both without spin–orbit coupling, which may narrow them.", "With spin–orbit coupling a gap in r²SCAN+rVV10 is usually too narrow, unless the bands are inverted, so it needn't be nearer the real one than the gap without.", "r²SCAN+rVV10 can choose the wrong magnetic order, or give one to a crystal that really has none."], "caution": "Some of these results are doubtful; see the notes after them.", "structure": {"cell": {"a": 9.103, "c": 26.387}, "sites": [["Cs", "3a", 0, 0, 0], ["Cs", "9e", 0.5, 0, 0], ["Y", "9d", 0.5, 0, 0.5], ["Np", "3b", 0, 0, 0.5], ["Te", "6c", 0, 0, 0.2304], ["Te", "18h", 0.1643, 0.8357, 0.1025]], "relaxed_in": "r²SCAN+rVV10", "starting_structure": "a calculated one from the Alexandria database"}, "values": {"electron_mass_mₑ": 0.52, "electron_masses_by_direction_mₑ": {"in the ab plane": 0.47, "along c": 0.64}, "electron_density_of_states_mass_mₑ": 0.59, "effective_density_of_conduction_states_at_300_K_per_cm3": 1.1e+19, "distance_to_the_next_conduction_band_of_its_spin_eV": 0.0, "distance_to_the_conduction_bottom_of_the_other_spin_eV": 0.09, "hole_mass_mₑ": 0.92, "hole_masses_by_direction_mₑ": {"in the ab plane": 0.67, "along c": 3.7}, "hole_density_of_states_mass_mₑ": 0.63, "effective_density_of_valence_states_at_300_K_per_cm3": 1.2e+19, "distance_to_the_next_valence_band_of_its_spin_eV": 0.16, "distance_to_the_valence_top_of_the_other_spin_eV": 0.64}, "ground_state": {"method": "r²SCAN+rVV10", "program": "dft", "energy_above_hull_meV_per_atom": 0, "magnetic_order": "ferromagnetic", "kind_of_order_is_decided_in_this_method": false}, "notes_on_the_results": {"notes": ["The gap of these bands, 0.95 eV, is well under HSE06's, 1.60, so their edges may be other states than the real ones, or have other shapes.", "The remaining notes are on the crystal's structure and ground state.", "The magnetic order is undecided, since the orders that were compared may have ended in different structures or states.", "Its orbitals stay ordered only under a strain of 1.5%, more than they cause, so that was kept, and its energy is a little above its minimum.", "A distortion to a lower symmetry strains the crystal by up to 1.1%, which is averaged out in the structure that is given."]}, "run_times": {"this_property": ["r²SCAN+rVV10 single point with band energies, 7 runs (16 atoms, 64 k-points, spin-polarised): from 2.9 min (bands at 28 k-points) to 14 min (bands at 261 k-points) on 16 vCPUs, summing to 57 min.", "BoltzTraP2, band interpolation and Boltzmann transport (16 atoms, 10 bands, 705 irreducible k-points): 15 s on 4 vCPUs (Intel Xeon).", "Together these used 15 vCPU-hours."]}}